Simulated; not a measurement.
{"formula": "Hf2InSb3", "space_group": "P-4m2", "property": "plasma frequency and Fermi velocity", "method": {"name": "r²SCAN", "program": "The DFT code and BoltzTraP2 26.3.1", "known_error": "In our tests on 28 metals, its plasma frequencies missed the measured ones by 13% in the median and were mostly too high, most of all in the magnets Fe and FeSn, at 1.7 and 2.6 times the measured."}, "notes": ["BoltzTraP2 interpolated the bands from 360 irreducible k-points. The sums over the Fermi surface are at 300 K, without spin–orbit coupling. The plasma frequency is Drude's, unscreened. All electrons are taken to have one mean free path λ, which isn't calculated. Correlations that make electrons heavier are left out."], "structure": {"cell": {"a": 4.023, "c": 8.733}, "sites": [["Hf", "2g", 0, 0.5, 0.269], ["In", "1a", 0, 0, 0], ["Sb", "1b", 0.5, 0.5, 0], ["Sb", "2g", 0, 0.5, 0.6163]], "relaxed_in": "r²SCAN", "starting_structure": "a calculated one from the Alexandria database"}, "values": {"plasma_frequency_eV": 3.78, "rms_fermi_velocity_1e5_m_per_s": 6.0, "resistivity_times_mean_free_path_1e-16_ohm_m2": 22.5, "lowest_plasma_frequency_eV": 2.19, "highest_plasma_frequency_eV": 4.36, "resistivity_times_mean_free_path_along_best_axis_1e-16_ohm_m2": 17.0, "resistivity_times_mean_free_path_along_worst_axis_1e-16_ohm_m2": 62.1}, "ground_state": {"method": "r²SCAN", "program": "dft", "energy_above_hull_meV_per_atom": 81, "magnetic_order": "none"}, "notes_on_the_results": {"notes": ["The plasma frequency is 4.36 eV in the ab plane and 2.19 along c, with a root mean square of 3.78. On their own k-mesh, these sums have 0.36 states per eV and atom at the Fermi level.", "The resistivity times λ is 17.0 × 10⁻¹⁶ Ω m² in the ab plane and 62.1 along c, with a harmonic mean of 22.5."]}, "run_times": {"this_property": ["r²SCAN single point with band energies, 2 runs (6 atoms, 294 k-points): 16 s (bands at 147 k-points) and 21 s (bands at 65 k-points) on 4 vCPUs.", "r²SCAN single point with band energies, 3 runs (6 atoms, 294 k-points): from 8 s (bands at 360 k-points) to 35 s (bands at 320 k-points) on 16 vCPUs, summing to 72 s.", "BoltzTraP2, band interpolation and Boltzmann transport, 3 runs (6 atoms, 3 bands): from 3 s (147 irreducible k-points) to 5 s (360 irreducible k-points) on 4 vCPUs (AMD EPYC), summing to 12 s.", "Together these used 22 vCPU-minutes."]}}